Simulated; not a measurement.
{"property": "hyperfine couplings of a paramagnetic defect, as ESR and ENDOR would see them", "host": "bixbyite In₂O₃", "formula": "In2O3", "defect": "F on a site of O next to N on a site of O", "symbol": "F_O–N_O", "charge": 1, "spin_S": "1/2", "method": "Every coupling is calculated by DFT, and not measured, in the plane-wave PAW program VASP 6.6.1 (a patched build), with the tensors as in Szász, Hornos, Marsman and Gali (Phys. Rev. B 88, 075202). Each is under its method's name: the screened hybrid HSE06; DD-PBE0, an unscreened hybrid with a share of 1/ε∞ = 0.232 of exact exchange (with ε∞ from r²SCAN in our DFT code); the meta-GGA r²SCAN; or the GGA PBEsol. With less exact exchange a trapped carrier tends to spread further. The cell has 160 sites, on r²SCAN's lattice from our DFT code, with the Γ point alone, a cutoff of 400 eV and the PAW files F, In_d, N and O. The starting structure and the spin came from an earlier search over sites, shapes and spins, in r²SCAN and HSE06 in our DFT code. HSE06 relaxed it at that spin, aiming at forces under 0.05 eV/Å. Each method was then made self-consistent at that one structure and spin, from HSE06's orbitals. The contact term includes VASP's perturbative term for the core's polarisation at F, N and O, which VASP finds with a GGA's potential in every method. It leaves out the frozen core's polarisation at In. The calculation is scalar-relativistic, with no spin–orbit coupling, and so has no g shift and no orbital term. It has no vibrations either. Nuclear spins, moments and abundances are from EasySpin's table, after Stone (IAEA INDC(NDS)-0658 and 0650).", "lab_check": "For nuclei other than transition-metal guests' own, the method passed its check against 73 measured couplings of 45 centres: HSE06's median error in a coupling's size was 7%, with 65 within 30%. DD-PBE0's was 7%, r²SCAN's 10% and PBEsol's 19%. HSE06's median error in 16 measured quadrupole couplings' sizes was 8%, and 58 of 71 centres had the point group of their source's model. Signs weren't checked, and many of the measured values were read from abstracts or from others' tables. Another 8 measured centres have no finished calculation.", "known_error": "In tests in HSE06 on a few centres, the largest coupling of the atom with the most spin changed by up to 7% in a cell twice as large (5 centres, in SiC, AlN, Si₃N₄ and HfO₂), by up to 3% with a higher cutoff and finer grids (9 centres), and by under 1% when relaxed further (10). In the first two of those tests, weaker couplings changed by up to 11% and 6%. All of those were at the Γ point. For five more centres in smaller cells of InGaZnO₄, In₂O₃ and ZnO, three of them at a mean-value point, the higher cutoff and finer grids changed none by over 4%. In narrower gaps the spin reaches further, and the errors are larger: for Se⁺ in Si, in PBEsol, 512 sites on a mesh changed the nearest Si's coupling by about 20%, and a weaker one by over a factor of two. Each PAW file was tested on a few small radicals or free ions, against all-electron X2C in PySCF in the same functional, with the coupling's operator by our own code. Each isotope below has VASP's error in a for the worst test with s-like spin, and for the worst with pure p or d spin, whose a comes from polarisation alone, where there was such a test. Those errors are percentages of the all-electron HSE06 value, and a positive one lies on the side away from zero. With p or d spin, much of r²SCAN's and PBEsol's difference from HSE06 in a is this error in the core's treatment, so b and the atoms' spins compare the functionals more fairly. The field gradients weren't tested in that way. Quadrupole couplings of B, Zn, Ga, Ge and In may be somewhat off. Searching 61 defects again, with three times the random moves, found a lower state at 7 of their 183 stable charges (4%).", "definitions": "Couplings are for H = S·A·I, with the state's whole spin S, and include the sign of the isotope's magnetic moment. The isotropic part a is the contact term. The axial part b is half of the dipolar principal value of largest size, so an axial tensor has a + 2b along its axis and a − b across it. At g = 2, 28.0 MHz splits a line by 1 mT. Vzz is the electric field gradient's principal value of largest size, and η is |Vxx − Vyy|/|Vzz|. In the methods other than HSE06, b and Vzz are from the principal values whose axes lie nearest to HSE06's. An atom's spin is the net spin, in electrons, of all the space that is nearer to it than to any other atom, so a vacancy's is shared among its neighbours. The parts by angular momentum are those within its PAW sphere, which misses much of a diffuse orbital and can take in some of a neighbour's. Places are in Å from the defect's middle. They and the axes are in the Cartesian frame of the primitive cell below. A small v is a vacancy.", "structure_in_HSE06": {"in_words": "One F lies on a 4-fold site of O, with 4 In at 2.28 to 2.37 Å, 1 N at 2.72 Å and 4 O at 2.74 to 2.79 Å. One N lies on a 4-fold site of O, with 4 In at 2.11 to 2.54 Å and 1 F at 2.72 Å. Those two atoms are 2.72 Å apart.", "atoms_as_element_x_y_z_spin": ["F -0.90 -1.02 -0.01 0.01", "N 0.90 1.02 0.01 0.86", "In 0.08 0.12 -1.72 -0.01", "In 2.57 0.39 1.29 -0.01", "In 0.03 2.61 1.27 0.00", "In 0.05 -2.56 1.38 0.00", "In -2.61 -0.23 1.38 0.00", "In -2.21 -2.52 -1.29 0.00", "In 2.29 2.69 -1.31 0.01", "O -1.33 -1.50 2.65 0.00", "O -3.61 -1.47 -0.12 0.00", "O -1.38 -1.11 -2.73 0.00", "O -1.38 -3.75 0.30 0.00", "O 1.37 1.63 2.73 0.01", "O 3.73 1.66 -0.17 0.04", "O 1.52 1.33 -2.82 0.04", "O 1.48 3.93 0.27 0.02"]}, "spin_on_all_atoms_by_element": {"HSE06": {"F": 0.01, "In": 0.0, "N": 0.86, "O": 0.13}, "DD-PBE0": {"F": 0.01, "In": 0.0, "N": 0.86, "O": 0.13}, "r²SCAN": {"F": 0.01, "In": -0.01, "N": 0.84, "O": 0.16}, "PBEsol": {"F": 0.01, "In": 0.0, "N": 0.76, "O": 0.22}}, "isotopes": {"¹⁴N": {"I": "1", "γ/2π_MHz/T": 3.078, "Q_barn": 0.02044, "natural_abundance_percent": 99.632, "tests_on_radicals": {"with s-like spin": {"all_electron_a_in_HSE06_MHz": 127, "VASP's_error_percent": {"HSE06": 2, "r²SCAN": 13, "PBEsol": 5}}, "with pure p spin": {"all_electron_a_in_HSE06_MHz": 26.2, "VASP's_error_percent": {"HSE06": 6, "r²SCAN": 67, "PBEsol": 22}}, "VASP's_error_in_b_in_HSE06_percent": 3}}, "¹⁹F": {"I": "1/2", "γ/2π_MHz/T": 40.078, "natural_abundance_percent": 100.0, "tests_on_radicals": {"with s-like spin": {"all_electron_a_in_HSE06_MHz": 999, "VASP's_error_percent": {"HSE06": -1, "r²SCAN": 7, "PBEsol": 0}}, "with pure p spin": {"all_electron_a_in_HSE06_MHz": 153, "VASP's_error_percent": {"HSE06": 32, "r²SCAN": 205, "PBEsol": 59}}, "VASP's_error_in_b_in_HSE06_percent": 1}}, "¹¹⁵In": {"I": "9/2", "γ/2π_MHz/T": 9.386, "Q_barn": 0.77, "natural_abundance_percent": 95.71, "tests_on_radicals": {"with s-like spin": {"all_electron_a_in_HSE06_MHz": 3007, "VASP's_error_percent": {"HSE06": -3, "r²SCAN": 0, "PBEsol": 1}}, "with pure p spin": {"all_electron_a_in_HSE06_MHz": -489, "VASP's_error_percent": {"HSE06": -3, "r²SCAN": 2, "PBEsol": -2}}, "VASP's_error_in_b_in_HSE06_percent": 0}}, "¹⁷O": {"I": "5/2", "γ/2π_MHz/T": -5.774, "Q_barn": -0.0256, "natural_abundance_percent": 0.038, "tests_on_radicals": {"with s-like spin": {"all_electron_a_in_HSE06_MHz": -275, "VASP's_error_percent": {"HSE06": 3, "r²SCAN": 15, "PBEsol": 6}}, "with pure p spin": {"all_electron_a_in_HSE06_MHz": -58.8, "VASP's_error_percent": {"HSE06": 5, "r²SCAN": 69, "PBEsol": 19}}, "VASP's_error_in_b_in_HSE06_percent": 2}}}, "about_the_shells": "No symmetry was imposed on the runs. The approximate point group has those of the crystal's operations that keep the nearby atoms within 0.07 Å (0.2 Å in a flexible network, if its bonds match), and the main spins and their couplings within 15%, in HSE06 or on a mesh if one was run. Spins and tensors are averaged over it, since the supercell and its k-point often have less symmetry than the defect. Where they split like nuclei by more than that, the group found is too low. A shell is the nuclei of one element that lie about as far from the defect's middle and whose principal values match within about 5% of the largest, by symmetry or by chance. Its values are their mean, and its place, neighbours and axis are those of one of them. Only the defect's own atoms, those with the most spin and the most strongly coupled are given, and none that lies nearly as close to the defect's image in the next cell. The values are for one frozen structure, whose spin can be gathered on fewer atoms than ESR finds. A real centre that hops or tunnels between like distortions shows their average, and one on another of the host's sites may differ.", "approximate_point_group": "C1", "shells": [{"nucleus": "¹⁴N", "count": 1, "role": "the defect's own and the one with the most spin in HSE06", "place_Å": "0.90 1.02 0.01", "neighbours": "4 In at 2.11 to 2.54 Å", "spin_on_each_atom": {"HSE06": 0.859, "DD-PBE0": 0.856, "r²SCAN": 0.837, "PBEsol": 0.761}, "spin_in_its_sphere_in_HSE06": {"s": 0.019, "p": 0.536}, "isotropic_a_MHz": {"HSE06": 23.9, "DD-PBE0": 23.3, "r²SCAN": 50.7, "PBEsol": 20.8}, "core's_part_of_a_in_HSE06_MHz": -38.8, "axial_b_MHz": {"HSE06": 37.2, "DD-PBE0": 37.2, "r²SCAN": 37.0, "PBEsol": 32.9}, "principal_values_in_HSE06_MHz": [98.4, -13.5, -13.3], "axis_of_b_in_HSE06": "0.59 0.56 -0.58", "quadrupole_coupling_eQVzz/h_MHz": {"HSE06": 5.3, "DD-PBE0": 5.29, "r²SCAN": 5.13, "PBEsol": 4.59}, "η_in_HSE06": 0.15}, {"nucleus": "¹⁹F", "count": 1, "role": "the defect's own", "place_Å": "-0.90 -1.02 -0.01", "from_the_nearest_atom_with_the_most_spin_Å": 2.72, "neighbours": "4 In at 2.28 to 2.37 Å", "spin_on_each_atom": {"HSE06": 0.014, "DD-PBE0": 0.014, "r²SCAN": 0.014, "PBEsol": 0.015}, "spin_in_its_sphere_in_HSE06": {"p": 0.009}, "isotropic_a_MHz": {"HSE06": 38.7, "DD-PBE0": 38.1, "r²SCAN": 37.9, "PBEsol": 17.9}, "core's_part_of_a_in_HSE06_MHz": -13.5, "axial_b_MHz": {"HSE06": 23.7, "DD-PBE0": 23.9, "r²SCAN": 26.0, "PBEsol": 25.7}, "principal_values_in_HSE06_MHz": [86.1, 16.4, 13.7], "axis_of_b_in_HSE06": "0.64 0.75 0.14"}, {"nucleus": "¹¹⁵In", "count": 1, "place_Å": "0.08 0.12 -1.72", "from_the_nearest_atom_with_the_most_spin_Å": 2.11, "neighbours": "1 N at 2.11 Å, 4 O at 2.16 to 2.19 Å and 1 F at 2.28 Å", "spin_on_each_atom": {"HSE06": -0.007, "DD-PBE0": -0.006, "r²SCAN": -0.008, "PBEsol": -0.006}, "spin_in_its_sphere_in_HSE06": {"s": -0.009, "p": -0.007, "d": 0.002}, "isotropic_a_MHz": {"HSE06": -229, "DD-PBE0": -225, "r²SCAN": -232, "PBEsol": -228}, "axial_b_MHz": {"HSE06": -3.48, "DD-PBE0": -3.4, "r²SCAN": -4.0, "PBEsol": -2.48}, "principal_values_in_HSE06_MHz": [-236, -228, -224], "axis_of_b_in_HSE06": "0.35 0.30 0.89", "quadrupole_coupling_eQVzz/h_MHz": {"HSE06": -250, "DD-PBE0": -249, "r²SCAN": -239, "PBEsol": -233}, "η_in_HSE06": 0.45}, {"nucleus": "¹¹⁵In", "count": 1, "place_Å": "2.29 2.69 -1.31", "from_the_nearest_atom_with_the_most_spin_Å": 2.54, "neighbours": "5 O at 2.09 to 2.21 Å and 1 N at 2.54 Å", "spin_on_each_atom": {"HSE06": 0.015, "DD-PBE0": 0.015, "r²SCAN": 0.012, "PBEsol": 0.015}, "spin_in_its_sphere_in_HSE06": {"s": -0.007, "p": 0.002, "d": 0.012}, "isotropic_a_MHz": {"HSE06": -191, "DD-PBE0": -191, "r²SCAN": -229, "PBEsol": -158}, "axial_b_MHz": {"HSE06": 12.7, "DD-PBE0": 12.7, "r²SCAN": 11.1, "PBEsol": 10.5}, "principal_values_in_HSE06_MHz": [-205, -203, -166], "axis_of_b_in_HSE06": "0.65 0.60 -0.46", "quadrupole_coupling_eQVzz/h_MHz": {"HSE06": -122, "DD-PBE0": -122, "r²SCAN": -115, "PBEsol": -112}, "η_in_HSE06": 0.96}, {"nucleus": "¹¹⁵In", "count": 1, "place_Å": "0.03 2.61 1.27", "from_the_nearest_atom_with_the_most_spin_Å": 2.21, "neighbours": "5 O at 2.17 to 2.21 Å and 1 N at 2.21 Å", "spin_on_each_atom": {"HSE06": -0.003, "DD-PBE0": -0.003, "r²SCAN": -0.004, "PBEsol": -0.002}, "spin_in_its_sphere_in_HSE06": {"s": -0.006, "p": -0.004, "d": 0.002}, "isotropic_a_MHz": {"HSE06": -155, "DD-PBE0": -152, "r²SCAN": -160, "PBEsol": -164}, "axial_b_MHz": {"HSE06": -2.36, "DD-PBE0": -2.29, "r²SCAN": -2.34, "PBEsol": -1.55}, "principal_values_in_HSE06_MHz": [-159, -155, -150], "quadrupole_coupling_eQVzz/h_MHz": {"HSE06": 167, "DD-PBE0": 167, "r²SCAN": 158, "PBEsol": 160}, "η_in_HSE06": 0.78}, {"nucleus": "¹¹⁵In", "count": 1, "place_Å": "2.57 0.39 1.29", "from_the_nearest_atom_with_the_most_spin_Å": 2.2, "neighbours": "5 O at 2.13 to 2.26 Å and 1 N at 2.20 Å", "spin_on_each_atom": {"HSE06": -0.006, "DD-PBE0": -0.006, "r²SCAN": -0.007, "PBEsol": -0.005}, "spin_in_its_sphere_in_HSE06": {"s": -0.006, "p": -0.006, "d": 0.001}, "isotropic_a_MHz": {"HSE06": -152, "DD-PBE0": -149, "r²SCAN": -153, "PBEsol": -152}, "axial_b_MHz": {"HSE06": -3.43, "DD-PBE0": -3.36, "r²SCAN": -3.75, "PBEsol": -2.55}, "principal_values_in_HSE06_MHz": [-159, -150, -148], "axis_of_b_in_HSE06": "0.58 -0.33 0.75", "quadrupole_coupling_eQVzz/h_MHz": {"HSE06": -86.9, "DD-PBE0": -86.7, "r²SCAN": -83.8, "PBEsol": -84.3}, "η_in_HSE06": 0.46}, {"nucleus": "¹⁷O", "count": 1, "place_Å": "1.52 1.33 -2.82", "from_the_nearest_atom_with_the_most_spin_Å": 2.91, "neighbours": "4 In at 2.17 to 2.22 Å", "spin_on_each_atom": {"HSE06": 0.038, "DD-PBE0": 0.039, "r²SCAN": 0.043, "PBEsol": 0.055}, "spin_in_its_sphere_in_HSE06": {"s": 0.001, "p": 0.035}, "isotropic_a_MHz": {"HSE06": -8.78, "DD-PBE0": -8.55, "r²SCAN": -9.34, "PBEsol": -5.38}, "core's_part_of_a_in_HSE06_MHz": 5.76, "axial_b_MHz": {"HSE06": -7.25, "DD-PBE0": -7.33, "r²SCAN": -7.95, "PBEsol": -9.29}, "principal_values_in_HSE06_MHz": [-23.3, -1.84, -1.22], "axis_of_b_in_HSE06": "0.00 0.12 0.99", "quadrupole_coupling_eQVzz/h_MHz": {"HSE06": 1.94, "DD-PBE0": 1.94, "r²SCAN": 1.89, "PBEsol": 1.83}, "η_in_HSE06": 0.88}, {"nucleus": "¹⁷O", "count": 1, "place_Å": "3.73 1.66 -0.17", "from_the_nearest_atom_with_the_most_spin_Å": 2.91, "neighbours": "4 In at 2.11 to 2.26 Å", "spin_on_each_atom": {"HSE06": 0.037, "DD-PBE0": 0.037, "r²SCAN": 0.041, "PBEsol": 0.051}, "spin_in_its_sphere_in_HSE06": {"s": 0.001, "p": 0.034}, "isotropic_a_MHz": {"HSE06": -7.76, "DD-PBE0": -7.5, "r²SCAN": -8.43, "PBEsol": -4.48}, "core's_part_of_a_in_HSE06_MHz": 5.63, "axial_b_MHz": {"HSE06": -7.09, "DD-PBE0": -7.16, "r²SCAN": -7.8, "PBEsol": -8.93}, "principal_values_in_HSE06_MHz": [-21.9, -1.0, -0.35], "axis_of_b_in_HSE06": "0.97 -0.05 0.22", "quadrupole_coupling_eQVzz/h_MHz": {"HSE06": -2.33, "DD-PBE0": -2.33, "r²SCAN": -2.25, "PBEsol": -2.45}, "η_in_HSE06": 0.84}], "agreement_between_methods": {"about": "Each is against HSE06. The overlap is 1 − Σ|s − s′|/Σ(|s| + |s′|) over all atoms, and is 1 where their spins are the same. The counts and the mean are over the shells above that have a principal value of 5 MHz or more in HSE06, and the mean is of the changes' sizes, in the principal value whose axis lies nearest to that of HSE06's largest. DD-PBE0 has nearly HSE06's share of exact exchange in this host, so their agreement is little test.", "DD-PBE0": {"overlap_of_the_atoms'_spins": 1.0, "shells_with_the_same_sign_of_a": "8 of 8", "same_strongest_shell": true, "mean_change_in_the_largest_principal_value_percent": 1}, "r²SCAN": {"overlap_of_the_atoms'_spins": 0.97, "shells_with_the_same_sign_of_a": "8 of 8", "same_strongest_shell": false, "mean_change_in_the_largest_principal_value_percent": 9}, "PBEsol": {"overlap_of_the_atoms'_spins": 0.9, "shells_with_the_same_sign_of_a": "8 of 8", "same_strongest_shell": true, "mean_change_in_the_largest_principal_value_percent": 8}}, "host_crystal": {"space_group": "Ia-3", "primitive_cell_Å": ["5.0785 5.0785 5.0785", "5.0785 -5.0785 -5.0785", "-5.0785 5.0785 -5.0785"], "supercell_matrix": [[-1, 1, 0], [-1, -1, -2], [-1, -2, -1]], "nearest_image_Å": 14.4}, "run_times": ["a rough start in PBEsol or PBEsol+U, an HSE06 relaxation, and the couplings in HSE06 and then in the three other methods, in VASP (160 atoms): 5,910 s on 32 vCPUs (Intel Xeon)."]}